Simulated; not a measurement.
{"formula": "Ca3In2P4", "space_group": "Pnnm", "property": "orbital make-up of the electronic states", "method": {"name": "r²SCAN, with Löwdin's projections of the states", "program": "our DFT code", "known_error": "In our tests on 61 crystals, our DFT code and VASP agreed within 0.05 eV on a centre and 1 point on a share nine times in ten, but another choice of orbitals often changes a share by 10 to 60% of itself, and typically moves a centre by 0.1 eV, or by 0.3 for an early metal's d and 0.7 for a metal's p."}, "notes": ["Our DFT code projects the states on free atoms' orbitals, made orthogonal by Löwdin's method, and our own script averages over energy, so counts and shares are approximate.", "A shell's centre is the mean energy of the middle 80% of its filled states, over all its element's atoms, and its marks are the means around their 10% and 90% points. Its count includes its share of the bonds, so a formally empty shell has one too.", "Energies are from the valence-band top, and states are counted down to −17 eV. A shell may have gaps between its marks, so its centre is a mean and needn't be a level. Weight in a distant band can pull a mark far out, and the centre too.", "The shares of the highest filled and the lowest empty state are means over any states that are degenerate with them. Those within 0.3 eV can differ, since a flatter band nearby can outweigh that state.", "The rest of the states lies in shells that aren't named, such as most elements' outer s, or in no orbital, as between the atoms. Most metals' empty p shells aren't projected on, so their neighbours' counts and shares take in part of that weight.", "The empty d shell of Ca is projected on for the shares, and not for the counts.", "The d shell of Ca is wide enough to take in part of the neighbours' states, so its weight in the filled states can be too high.", "These states are calculated without spin–orbit coupling, which would split In 5p.", "The remaining notes are on the crystal's structure and ground state.", "The gap in r²SCAN is typically 20 to 30% too narrow, by our tests."], "caution": "The crystal's structure or ground state is in some doubt; see the notes after the results.", "values": {"filled_shells": {"In 5s": {"electrons_per_atom": 1.0, "centre_eV": -6.52, "lower_mark_eV": -10.9, "upper_mark_eV": -4.2}, "In 5p": {"electrons_per_atom": 1.8, "centre_eV": null, "lower_mark_eV": null, "upper_mark_eV": -1.8}, "P 3p": {"electrons_per_atom": 4.4, "centre_eV": -2.13, "lower_mark_eV": -4.5, "upper_mark_eV": -0.9}}, "shares_within_0.3_eV_of_the_valence_band_top_percent": {"P 3p": 90, "Ca 3d": 5, "In 5p": 2, "the rest": 3}, "shares_within_0.3_eV_of_the_conduction_band_bottom_percent": {"Ca 3d": 35, "In 5s": 20, "P 3p": 17, "In 5p": 10, "the rest": 18}, "shares_of_the_highest_filled_state_percent": {"P 3p": 95, "In 5p": 2, "the rest": 3}, "shares_of_the_lowest_empty_state_percent": {"Ca 3d": 44, "P 3p": 17, "In 5s": 16, "In 5p": 8, "the rest": 16}}, "structure": {"cell": {"a": 6.523, "b": 15.802, "c": 4.188}, "sites": [["Ca", "2a", 0, 0, 0], ["Ca", "4g", 0.2711, 0.1953, 0], ["In", "4g", 0.1374, 0.4116, 0], ["P", "4g", 0.2363, 0.8283, 0], ["P", "4g", 0.2528, 0.569, 0]], "relaxed_in": "r²SCAN", "starting_structure": "a calculated one from the Alexandria database"}, "ground_state": {"method": "r²SCAN", "program": "our DFT code", "energy_above_hull_meV_per_atom": 0, "magnetic_order": "none"}, "notes_on_the_results": {"notes": ["Part of In 5p lies far down, among the s bands, which pull its lower mark down to −10.0 eV, and can pull its centre too, which comes out at −4.83 eV, so neither is given as a value.", "The remaining notes are on the crystal's structure and ground state.", "Learned potentials relaxed some other structures of this formula and put them higher, and DFT didn't calculate them, so one may still be lower."]}, "run_times": {"this_property": ["Our DFT code, r²SCAN single point with density of states, 2 runs (18 atoms, 72 k-points, 468-point k-mesh for the density of states): 29 to 60 s each on 16 vCPUs (AMD EPYC).", "Of these, the runs added for the analysis of the shells (methods run: r²SCAN) used 7.7 vCPU-minutes.", "Of these, the runs added for the analysis of the band edges (methods run: r²SCAN) used 16 vCPU-minutes.", "A calculation may also rest on runs that weren't added for it."]}}